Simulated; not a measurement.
{"formula": "Yb2Pd2Cd", "space_group": "P4/mbm", "property": "plasma frequency and Fermi velocity", "method": {"name": "r²SCAN", "program": "The DFT code and BoltzTraP2 26.3.1", "known_error": "In our tests on 28 metals, its plasma frequencies missed the measured ones by 13% in the median and were mostly too high, most of all in the magnets Fe and FeSn, at 1.7 and 2.6 times the measured."}, "notes": ["BoltzTraP2 interpolated the bands from 640 irreducible k-points. The sums over the Fermi surface are at 300 K, without spin–orbit coupling. The plasma frequency is Drude's, unscreened. All electrons are taken to have one mean free path λ, which isn't calculated. Correlations that make electrons heavier are left out.", "The remaining notes are on the crystal's structure and ground state.", "r²SCAN binds trivalent Yb too weakly, by about 0.6 eV for each Yb atom beyond its usual error, and divalent YbCl₂ by 0.4, in our tests against measurement. It also puts Yb's filled 4f levels too high, which narrows the gap of a compound of divalent Yb or closes it."], "caution": "The crystal's structure or ground state is in some doubt; see the notes after the results.", "values": {"plasma_frequency_eV": 3.38, "rms_fermi_velocity_1e5_m_per_s": 3.25, "resistivity_times_mean_free_path_1e-16_ohm_m2": 15.5, "lowest_plasma_frequency_eV": 3.37, "highest_plasma_frequency_eV": 3.39, "resistivity_times_mean_free_path_along_best_axis_1e-16_ohm_m2": 14.5, "resistivity_times_mean_free_path_along_worst_axis_1e-16_ohm_m2": 17.9}, "structure": {"cell": {"a": 7.536, "c": 3.828}, "sites": [["Yb", "4g", 0.1684, 0.6684, 0], ["Pd", "4h", 0.3681, 0.8681, 0.5], ["Cd", "2b", 0, 0, 0.5]], "relaxed_in": "r²SCAN", "starting_structure": "a calculated one from the Materials Project"}, "ground_state": {"method": "r²SCAN", "program": "dft", "energy_above_hull_meV_per_atom": 5, "magnetic_order": "none", "kind_of_order_is_decided_in_this_method": false}, "notes_on_the_results": {"notes": ["The plasma frequency is 3.37 eV in the ab plane and 3.39 along c, with a root mean square of 3.38. On their own k-mesh, these sums have 0.90 states per eV and atom at the Fermi level.", "The resistivity times λ is 14.5 × 10⁻¹⁶ Ω m² in the ab plane and 17.9 along c, with a harmonic mean of 15.5.", "The remaining notes are on the crystal's structure and ground state.", "The magnetic order is undecided, since the lowest states are too close to rank with confidence.", "Spin–orbit coupling takes the ground state's density of states at the Fermi level from 0.99 to 3.66 per eV per atom. So large a change may come from a sharp peak, and is then unreliable."]}, "run_times": {"this_property": ["r²SCAN single point with band energies (10 atoms, 216 k-points, bands at 48 k-points): 51 s on 4 vCPUs (AMD EPYC).", "r²SCAN single point with band energies, 6 runs (10 atoms, 216 k-points): from 19 s (bands at 110 k-points) to 54 s (bands at 640 k-points) on 16 vCPUs (AMD EPYC), summing to 3.4 min.", "BoltzTraP2, band interpolation and Boltzmann transport, 4 runs (10 atoms, 34 bands): from 23 s (48 irreducible k-points) to 38 s (640 irreducible k-points) on 4 vCPUs (AMD EPYC), summing to 2.0 min.", "Together these used 66 vCPU-minutes."]}}